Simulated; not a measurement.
{"material": "amorphous Hf₈₁Ba₁₉ oxide", "family": "amorphous high-κ oxides", "design": {"base": "Hf", "second": "Ba", "second_percent": 19, "third": null, "third_percent": 0, "fourth": null, "fourth_percent": 0, "nitrogen": 0}, "nominal_atomic_percent": {"Ba": 6.76, "Hf": 28.83, "O": 64.41}, "method": "One cell of this glass, which learned potentials quenched from the melt and DFT then relaxed. One cell's values scatter about the glass's. Springs kept the hot anions from pairing. So fast a quench leaves more disorder than a real glass has, and the composition may really crystallise or unmix. VASP then calculated the cells in r²SCAN+rVV10 at one k-point, without spin. A cell counts as relaxed if no force is over 0.15 eV/Å. A learned potential proposes how the ions follow a strain or a field, and directions in which it slides are pinned. That can leave one cell's modulus a fifth too high. The moduli are Voigt's averages, an upper bound. Neighbours are counted within 1.32 times the cation's usual distance to its three nearest anions, and their means are over the cations. The mean bond length averages each kind of bond's median. The formation energy is from the elements' crystals and molecules, whose runs had their own cutoff and k-meshes, with no correction. The electrons' responses are plain r²SCAN's. The spectrum is of independent electrons on a finer mesh, with the empty bands raised by HSE06's shift. Tauc's line is fitted where α is 30,000 to 200,000 per cm, and no gap is given where it ends well below the cells' lowest transitions. The index is at 633 nm, from ε∞ in a finite field, with that spectrum's dispersion.", "check_against_measurements": {"summary": "Against measurements on dense films and bulk glasses of oxides and oxynitrides, this method's mean error, and its root-mean-square error in a change, were: density 1% low and 5% (45 cases); Young's modulus 18% low and 21% (29 cases); index 1% high and 3% (34 cases); dielectric constant κ 3% low and 37% (76 cases); Tauc gap 13% low and 23% (31 cases, and 1 with no value). Over amorphous materials of all sorts, they were 1% high and 2% for 50 bond lengths, and 1% high and 13% for 53 coordination numbers. No formation energy or thermal conductivity was compared.", "properties": {"density": {"bar": "met", "least_change_taken_as_resolved": "12%"}, "Young's modulus": {"bar": "missed, with an error in a change of 21% (23% among films), against a bar of 11% and 64% for predicting no change", "least_change_taken_as_resolved": "26%"}, "refractive index": {"bar": "missed, with an error in a change of 4.1% among films, against a bar of 3.5% and 19% for predicting no change", "least_change_taken_as_resolved": "7%"}, "dielectric constant κ": {"bar": "missed, with an error in a change of 37% (45% among films), against a bar of 15% and 90% for predicting no change", "least_change_taken_as_resolved": "57%"}, "Tauc gap": {"bar": "missed, with an error in a change of 23%, against a bar of 9% and 39% for predicting no change", "least_change_taken_as_resolved": "26%"}, "mean bond length": {"bar": "missed, with an error in a change of 2.7% among films, against a bar of 2% and 22% for predicting no change", "least_change_taken_as_resolved": "4%"}, "mean coordination number": {"bar": "missed, with an error in a change of 13% (15% among films), against a bar of 10% and 69% for predicting no change", "least_change_taken_as_resolved": "17%"}}}, "atoms_in_the_cell": {"Ba": 7, "Hf": 29, "O": 65}, "density_g_per_cm3": 8.133, "youngs_modulus_gpa": 100.389, "mean_coordination": 6.444, "mean_bond_length_angstrom": 2.27, "formation_energy_ev_per_atom": -3.667, "static_dielectric_constant": 17.231, "refractive_index": 1.983, "tauc_gap_ev": 5.655, "bulk_modulus_gpa": 96.409, "shear_modulus_gpa": 37.841, "electronic_dielectric_constant": 3.826, "hse06_gap_between_levels_at_gamma_ev": 5.298, "failures": [], "structure_from_the_learned_potential": {"cubic_cell_side_angstrom": 11.38, "positions_angstrom": {"Ba": [[1.728, 8.33, 10.283], [5.996, 0.785, 4.416], [8.064, 5.719, 2.198], [10.886, 10.646, 7.78], [1.762, 1.083, 10.634], [5.398, 7.879, 4.961], [11.321, 0.747, 2.738]], "Hf": [[7.254, 4.916, 9.747], [1.272, 8.832, 5.361], [5.624, 4.672, 6.788], [8.739, 10.366, 1.118], [9.779, 1.657, 5.641], [2.674, 4.609, 9.453], [8.614, 8.0, 9.346], [11.058, 6.451, 7.728], [3.105, 2.737, 2.842], [9.32, 2.558, 0.027], [4.692, 2.122, 8.736], [5.842, 2.943, 0.783], [6.997, 10.415, 7.252], [5.622, 10.946, 10.398], [3.047, 10.361, 2.001], [2.231, 2.64, 6.456], [10.951, 3.101, 8.324], [10.586, 5.725, 10.925], [1.62, 5.445, 1.595], [5.938, 8.947, 1.608], [5.047, 7.619, 9.175], [8.681, 5.225, 6.035], [2.935, 5.833, 6.382], [9.054, 9.723, 4.125], [7.611, 2.314, 7.697], [4.552, 6.227, 0.825], [3.225, 10.586, 7.736], [0.013, 4.569, 4.329], [0.436, 8.357, 2.391]], "O": [[3.563, 3.987, 7.54], [5.645, 3.976, 9.011], [3.516, 2.964, 10.214], [5.773, 2.611, 6.808], [1.719, 5.95, 8.112], [1.3, 5.022, 10.961], [0.057, 6.965, 0.904], [5.708, 1.581, 10.813], [3.024, 2.122, 4.662], [2.785, 7.062, 1.372], [6.525, 0.748, 8.6], [10.327, 9.653, 2.162], [2.564, 0.95, 2.026], [3.392, 1.295, 7.343], [9.691, 0.703, 0.66], [7.787, 8.772, 2.439], [6.186, 9.452, 9.117], [10.86, 2.228, 10.101], [6.934, 6.814, 9.032], [4.019, 0.237, 9.431], [9.127, 6.773, 7.314], [1.877, 10.455, 6.234], [3.554, 4.488, 1.588], [8.627, 9.504, 8.087], [10.576, 2.721, 4.146], [10.528, 4.879, 9.107], [5.091, 10.329, 6.618], [10.734, 4.712, 6.518], [7.686, 4.462, 7.744], [1.679, 4.468, 5.521], [5.439, 7.867, 11.272], [4.791, 9.815, 3.002], [3.583, 8.763, 8.554], [7.827, 0.668, 6.319], [9.57, 1.727, 7.746], [8.376, 3.126, 5.789], [8.612, 6.091, 10.858], [1.498, 3.105, 8.507], [0.311, 8.157, 6.967], [4.709, 6.441, 7.477], [1.919, 9.371, 3.445], [10.179, 4.198, 0.801], [7.572, 9.483, 5.436], [9.582, 5.449, 4.223], [4.238, 10.168, 0.403], [1.278, 3.702, 2.709], [6.775, 10.617, 0.681], [1.41, 9.726, 1.03], [8.413, 11.275, 3.087], [4.358, 5.019, 5.269], [1.609, 10.605, 9.01], [7.697, 2.895, 1.292], [2.761, 7.554, 5.463], [0.763, 6.25, 3.262], [8.836, 9.12, 10.943], [10.237, 11.148, 5.065], [6.089, 4.89, 0.204], [5.047, 2.332, 2.479], [5.617, 7.011, 2.338], [0.308, 1.978, 6.519], [10.889, 8.528, 4.28], [10.623, 7.427, 9.518], [8.172, 3.049, 9.822], [3.846, 6.176, 10.172], [6.857, 5.731, 5.501]]}}, "structure_relaxed_by_dft": {"cubic_cell_side_angstrom": 11.359, "positions_angstrom": {"Ba": [[1.785, 8.319, 10.307], [5.905, 0.741, 4.31], [7.862, 5.416, 2.328], [10.914, 10.69, 7.776], [1.916, 0.97, 10.625], [5.379, 7.885, 4.961], [11.26, 0.907, 2.667]], "Hf": [[7.346, 4.834, 9.861], [1.211, 8.788, 5.353], [5.569, 4.625, 6.497], [8.649, 10.393, 1.118], [9.687, 1.667, 5.618], [2.59, 4.59, 9.482], [8.547, 8.082, 9.289], [11.036, 6.433, 7.828], [3.187, 2.821, 2.857], [9.414, 2.55, 11.199], [4.788, 1.905, 8.694], [5.547, 2.928, 0.293], [7.016, 10.447, 7.2], [5.442, 10.566, 10.429], [2.96, 10.342, 2.056], [2.25, 2.69, 6.496], [10.879, 3.034, 8.327], [10.608, 5.703, 10.99], [1.623, 5.507, 1.731], [5.954, 8.845, 1.715], [5.091, 7.507, 9.111], [8.62, 5.293, 6.097], [2.921, 5.899, 6.441], [9.003, 9.744, 4.102], [7.596, 2.406, 7.732], [4.479, 6.27, 0.782], [3.215, 10.501, 7.617], [11.357, 4.612, 4.422], [0.345, 8.414, 2.399]], "O": [[3.645, 4.068, 7.569], [6.167, 3.234, 9.406], [3.733, 3.03, 10.268], [5.711, 2.606, 6.829], [1.771, 6.024, 8.181], [1.387, 5.059, 11.07], [0.018, 6.921, 1.034], [5.532, 1.16, 10.875], [3.206, 2.299, 4.718], [2.737, 7.158, 1.381], [6.584, 0.717, 8.513], [10.225, 9.745, 2.199], [2.58, 0.984, 2.146], [3.325, 1.258, 7.331], [9.54, 0.762, 0.675], [7.775, 8.718, 2.513], [6.314, 9.288, 9.013], [10.972, 1.937, 9.989], [6.98, 6.744, 9.249], [4.065, 0.076, 9.263], [9.071, 6.777, 7.445], [1.794, 10.449, 6.162], [3.509, 4.594, 1.619], [8.68, 9.565, 8.02], [10.458, 2.802, 4.141], [10.863, 4.859, 9.201], [5.085, 10.317, 6.569], [10.634, 4.74, 6.597], [7.325, 4.63, 7.711], [1.632, 4.538, 5.671], [5.325, 8.023, 11.241], [4.746, 9.798, 2.991], [3.672, 8.739, 8.545], [7.755, 0.742, 6.182], [9.529, 1.612, 7.675], [8.355, 3.23, 5.917], [8.645, 5.874, 11.049], [1.528, 3.107, 8.523], [0.305, 8.107, 6.989], [4.85, 6.397, 7.379], [1.896, 9.272, 3.455], [10.356, 3.998, 0.786], [7.538, 9.444, 5.431], [9.557, 5.506, 4.295], [3.914, 10.161, 0.338], [1.326, 3.753, 2.855], [6.669, 10.451, 0.689], [1.271, 9.805, 1.084], [8.231, 11.279, 3.068], [4.229, 5.129, 5.118], [1.655, 10.513, 8.973], [7.564, 3.131, 0.444], [2.808, 7.661, 5.603], [0.79, 6.312, 3.419], [8.811, 9.142, 10.926], [10.202, 11.195, 4.975], [5.908, 5.002, 0.046], [5.085, 2.494, 2.221], [5.607, 6.921, 2.312], [0.298, 2.063, 6.496], [10.789, 8.551, 4.287], [10.56, 7.397, 9.596], [8.787, 3.307, 9.363], [3.83, 6.171, 10.093], [6.853, 5.616, 5.219]]}}, "run_times": ["melt and quench on the learned potential PET-MAD-S 1.6 (with VASP's single points, to correct its pressure), 6 runs (99 to 101 atoms): 4,856 to 14,527 s each on 4 vCPUs (AMD EPYC, Intel Xeon).", "r²SCAN+rVV10 relaxation in VASP, 6 runs (99 to 101 atoms): 347 to 1,986 s each on 16 vCPUs (AMD EPYC, Intel Xeon).", "r²SCAN response to a field in VASP, 4 runs (99 to 101 atoms): 1,092 to 2,416 s each on 16 vCPUs (AMD EPYC, Intel Xeon).", "r²SCAN+rVV10 force constants in VASP, 4 runs (99 to 101 atoms): 653 to 1,000 s each on 16 vCPUs (AMD EPYC).", "r²SCAN+rVV10 elastic constants in VASP, 6 runs (99 to 101 atoms): 1,037 to 1,641 s each on 16 vCPUs (AMD EPYC, Intel Xeon).", "HSE06 levels in VASP, 4 runs (99 to 101 atoms): 301 to 520 s each on 16 vCPUs (AMD EPYC, Intel Xeon).", "r²SCAN optical spectrum in VASP, 4 runs (99 to 101 atoms): 592 to 1,145 s each on 16 vCPUs (AMD EPYC, Intel Xeon)."]}